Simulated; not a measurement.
{"formula": "Fe4Ir", "space_group": "I4/m", "property": "Mössbauer parameters", "of": {"nucleus": "193Ir"}, "method": {"name": "r²SCAN", "program": "dft", "known_error": "These runs use the DFT code's usual PAW data, as the ground state did."}, "notes": ["The hyperfine field rests on the calculated magnetic order, leaves out its orbital and dipolar parts, which can be as large, and isn't given as a value. It has hardly been tested at this nucleus, and may be several times off.", "Spin–orbit coupling is left out, which can move the gradients at and beside Ir. In our tests it moved some heavy elements' by next to nothing, and Bi's in Bi₂Se₃ by over half.", "The gradients are those of the magnetic state, whose order, uneven filling of the orbitals or slight distortion can give a site a gradient or an asymmetry that the structure's symmetry forbids.", "The remaining notes are on the crystal's structure and ground state.", "r²SCAN puts the magnetic metals Cr, Fe and Co too low in energy beside many of their compounds, so one that has been made can seem unstable, most of all where that element is among its competing phases.", "The magnetic orders were compared without spin–orbit coupling, which is strong on Ir, and can change which is lowest.", "r²SCAN can give a metal moments that are too large, or that the real one lacks, and can choose the wrong order."], "structure": {"cell": {"a": 6.541, "c": 2.91}, "sites": [["Fe", "8h", 0.1946, 0.3977, 0], ["Ir", "2a", 0, 0, 0]], "relaxed_in": "r²SCAN", "starting_structure": "a calculated one from the Alexandria database"}, "values": {"sites": {"Ir": {"isomer_shift_mm_per_s": 0.61, "quadrupole_splitting_mm_per_s": 0.45, "Vzz_1e21_V_per_m2": 2.9, "asymmetry": 0, "Vzz_axis": "along c", "contact_hyperfine_field_T": null}}}, "ground_state": {"method": "r²SCAN", "program": "dft", "energy_above_hull_meV_per_atom": 5, "magnetic_order": "ferromagnetic"}, "notes_on_the_results": {"notes": ["The parameters are for atoms at rest. Velocities are for the γ ray of 73 keV. The splitting has the sign of eQVzz, for the ground level's tabulated quadrupole moment Q of +751 mb (Stone, IAEA, INDC(NDS)-0833, 2021).", "At Ir the calculation gives a contact hyperfine field of −152.9 T, counted as positive along the crystal's net spin moment.", "By Löwdin's projections in the DFT code, Ir's d orbitals hold 8.12 electrons, and dxy + dx²−y² − (dxz + dyz)/2 − dz² is +0.05, with z along the axis of Vzz. These counts move charge from anions to cations, so they compare only between sites with like neighbours, and to about 0.03 electron. A positive imbalance makes Vzz more positive, but uneven p orbitals, which aren't counted, often outweigh it.", "The isomer shift is against Ir metal, from the density at the nucleus by a straight line that is fitted to the measured shifts of 7 sites. So few sites make the known error itself unsure, and five of them are complex ions, which we calculated in salts of our own choice."]}, "run_times": {"this_property": ["r²SCAN single point with electric field gradients (5 atoms, 6,591 k-points, spin-polarised): 53 s on 16 vCPUs (Intel Xeon).", "r²SCAN single point with electric field gradients on a coarser k-mesh as a check (5 atoms, 3,000 k-points, spin-polarised): 5.8 min on 4 vCPUs (Intel Xeon).", "r²SCAN single point (5 atoms, 1,536 k-points, spin-polarised): 69 s on 4 vCPUs (AMD EPYC).", "Together these used 42 vCPU-minutes."]}}